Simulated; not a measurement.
{"formula": "TiNi", "space_group": "Pm-3m", "property": "orbital make-up of the electronic states", "method": {"name": "r²SCAN, with Löwdin's projections of the states", "program": "our DFT code", "known_error": "In our tests on 61 crystals, our DFT code and VASP agreed within 0.05 eV on a centre and 1 point on a share nine times in ten, but another choice of orbitals often changes a share by 10 to 60% of itself, and typically moves a centre by 0.1 eV, or by 0.3 for an early metal's d and 0.7 for a metal's p."}, "notes": ["Our DFT code projects the states on free atoms' orbitals, made orthogonal by Löwdin's method, and our own script averages over energy, so counts and shares are approximate.", "A shell's centre is the mean energy of the middle 80% of its filled states, over all its element's atoms, and its marks are the means around their 10% and 90% points. Its count includes its share of the bonds, so a formally empty shell has one too.", "Energies are from the Fermi level, and states are counted down to −12 eV, or −17 for Ti 3d. A shell may have gaps between its marks, so its centre is a mean and needn't be a level. Weight in a distant band can pull a mark far out, and the centre too.", "Densities of states are of both spins, and are converged to about 5%, except beside narrow peaks and in dips. Those at the Fermi level are averaged over about 0.1 eV, so beside a steep edge they take in its tail.", "The rest of the states lies in shells that aren't named, such as most elements' outer s, or in no orbital, as between the atoms. Most metals' empty p shells aren't projected on, so their neighbours' counts and shares take in part of that weight."], "caution": "The crystal's structure or ground state is in some doubt; see the notes after the results.", "values": {"filled_shells": {"Ti 3d": {"electrons_per_atom": 2.9, "centre_eV": -2.34, "lower_mark_eV": -4.2, "upper_mark_eV": -0.2}, "Ni 3d": {"electrons_per_atom": 8.8, "centre_eV": -2.57, "lower_mark_eV": -3.6, "upper_mark_eV": -1.2}}, "states_at_the_fermi_level_per_eV_per_atom": 1.23, "mean_states_per_eV_per_atom_in_ranges_from_the_fermi_level": {"−1.5 to 0 eV": 0.75, "−0.3 to 0 eV": 1.15, "0 to 0.3 eV": 1.43, "0 to 1.5 eV": 1.35}, "shares_at_the_fermi_level_percent": {"Ti 3d": 61, "Ni 3d": 28, "the rest": 11}, "states_at_the_fermi_level_per_eV_per_atom_of_its_element": {"Ti 3d": 1.49, "Ni 3d": 0.69}}, "structure": {"cell": {"a": 2.988}, "sites": [["Ti", "1a", 0, 0, 0], ["Ni", "1b", 0.5, 0.5, 0.5]], "relaxed_in": "r²SCAN", "starting_structure": "a calculated one from the Materials Project"}, "ground_state": {"method": "r²SCAN", "program": "our DFT code", "energy_above_hull_meV_per_atom": 71, "magnetic_order": "none"}, "notes_on_the_results": {"notes": ["Within 1.5 eV of the Fermi level the density of states, per eV and atom and averaged over about 0.1 eV, is highest (1.98) at +0.45 eV. It stays above half of that from −0.38 to +0.62 eV. Within 1.5 eV of the Fermi level it is lowest (0.27) at −1.35 eV.", "The remaining notes are on the crystal's structure and ground state.", "The crystal lies 71 meV per atom above another structure of this formula, one from the Materials Project in space group P2_1/m."]}, "run_times": {"this_property": ["Our DFT code, r²SCAN single point with density of states (2 atoms, 12×12×12 k-mesh, 22×22×22 k-mesh for the density of states): 6 s on 4 vCPUs (AMD EPYC)."]}}